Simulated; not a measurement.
{"material": "amorphous SiO₂/largely crystalline HfO₂ with an oxide layer of 50% Be and 50% Mg", "family": "dipole layers between amorphous silica and largely crystalline hafnia", "design": {"dopant": "Mg", "codopant": "Be", "share": 50}, "added_cations_1e14_per_cm2": {"Be": 3.63, "Mg": 3.63}, "method": "Learned potentials made this structure. NEP89 quenched the two films, and PET-MAD relaxed them, and then, with every mass set to 25 u, melted the middle of the stack at 5000 K, held it at 3200 K for 4.5 ps, cooled it to 1400 K in 9 ps and then to 100 K, and relaxed it. r²SCAN at 500 eV (PAW, Γ point, dipole correction) then relaxed it for up to 12 steps, towards 0.12 eV/Å. Atoms tagged 0 stayed where the potentials put them, and those tagged 2 moved as one body. The undoped stacks' and crystalline oxides' values were calculated beforehand in the DFT code, with the same PAW files. A threshold shift is the vacuum step of a blank, which is the same stack with a layer of HfO₂, less this stack's.", "check_against_measurements": "This method missed its check: for six elements, differences between mean shifts were 0.32 V off, where 0.25 was allowed and predicting no change gives 0.44. That supports a large change's direction, and not its size. The other quantities are unchecked. No measured shift was compared for Be.", "limits": "There is no silicon channel, gate metal or fixed charge, and the layer was put at the interface by hand. The potentials have no explicit long-range electrostatics. PET-MAD's energies favour large dipoles more than r²SCAN's do, so it probably exaggerates differences between layers. The slab's free faces can set its gap. The melt's height is fixed by an assumed volume for each oxide, which the added thickness mostly repeats.", "note": "This is one small glass. Its step scatters from glass to glass by 0.6 to 1.2 V, depending on the layer, so only the mean of many is a prediction. A state's shares are as the DFT code divides it among the atoms, and another division would give other shares.", "zero_of_the_shifts": "The blank only adds HfO₂ to HfO₂, which should shift nothing, yet its vacuum step lies 0.26 ± 0.05 V from that of the stack with no layer, for an unknown cause. So the zero of these shifts is unsure by about that much, and those from the blank were mostly more negative than the measured ones. This layer's mean shift is negative from the blank and positive from the stack with no layer, so the calculation doesn't show which way it moves a threshold.", "threshold_shift_of_all_cells_V": {"mean": -0.134, "standard_error": 0.073, "cells": 125, "mean_from_the_stack_with_no_layer": 0.137}, "r2SCAN": {"vacuum_step_hafnia_less_silica_eV": -1.229, "slab_gap_eV": 4.496, "highest_filled_state_shares": {"O": 0.96, "Si": 0.01, "Hf": 0.02, "Mg": 0.0, "Be": 0.0}, "lowest_empty_state_shares": {"O": 0.39, "Si": 0.0, "Hf": 0.61, "Mg": 0.0, "Be": 0.0}, "threshold_shift_V": -0.461, "largest_force_left_eV_per_angstrom": 0.103, "dopants": {"Be": {"effective_coordination_number": 2.95, "oxygen_bond_angstrom": 1.543, "share_of_its_oxygens_on_Si": 0.75, "share_of_its_oxygens_on_Hf": 0.33}, "Mg": {"effective_coordination_number": 4.23, "oxygen_bond_angstrom": 2.04, "share_of_its_oxygens_on_Si": 0.71, "share_of_its_oxygens_on_Hf": 0.41}}, "Si_O_Si_bridges": 41, "oxygens_on_one_Si": 15, "O_O_bonds": 0}, "structure_from_the_learned_potentials": {"cell_angstrom": [10.5, 10.5, 28.0], "elements": "O O O O O O O O O Si O O Si Si O Si Si Si O O O O O O O Si O O O O O Si O O O O O O O O O O Si Si Si O Si O O O Si O O O Si Si O O Si Si Si O Si O Si Si O O Si O Si Si O Hf O O O O O O O Hf Hf O O O Hf Hf O Hf O O O Hf Hf O Hf O O O Hf O O O O O O Hf O O O O Hf O O Hf O Hf Hf O O O O Hf O Hf O O O O O Hf O Hf Hf O Hf Hf O Hf O Hf O O O O O Mg O Be O Be O Be Mg O Mg Mg O Be", "tags": "1001000100101011101011011101100011011110001100100000001011101111101100002221211212211121211222111111121212112122211111221221121112222212212221221111111111111111", "positions_angstrom": [[1.1, 1.396, 10.45], [7.977, 2.748, 6.992], [0.426, 9.484, 7.575], [5.614, 7.603, 13.315], [2.584, 2.646, 5.865], [4.185, 0.449, 6.326], [9.515, 9.741, 5.388], [1.637, 5.87, 9.99], [2.039, 4.202, 7.891], [7.746, 1.691, 8.188], [2.318, 6.017, 12.529], [6.371, 1.012, 7.731], [2.552, 1.397, 9.664], [0.568, 9.525, 5.948], [5.94, 2.204, 11.562], [5.43, 5.484, 9.661], [1.143, 5.563, 11.502], [9.56, 9.828, 8.362], [6.822, 9.498, 10.148], [1.297, 8.131, 5.451], [8.524, 6.112, 10.294], [4.4, 8.634, 10.898], [8.597, 4.931, 5.751], [8.406, 8.304, 11.868], [7.578, 2.306, 9.621], [0.934, 0.956, 12.048], [0.085, 3.268, 6.363], [7.915, 6.034, 12.966], [5.047, 4.711, 11.068], [8.351, 9.051, 7.607], [9.152, 0.88, 8.192], [5.559, 10.349, 6.984], [2.474, 0.726, 12.538], [10.407, 6.592, 12.075], [2.138, 6.81, 7.627], [3.373, 0.139, 10.274], [9.514, 9.472, 9.919], [8.433, 3.283, 11.854], [10.377, 1.931, 12.822], [9.245, 4.48, 8.335], [2.243, 1.184, 8.017], [7.773, 6.522, 7.702], [8.762, 6.713, 11.795], [5.746, 9.181, 13.808], [9.147, 3.828, 6.826], [1.614, 5.299, 5.568], [4.548, 3.161, 11.398], [8.038, 7.598, 5.365], [1.598, 0.23, 5.615], [6.657, 4.666, 8.962], [1.607, 3.85, 6.373], [4.051, 5.562, 8.885], [10.165, 6.702, 6.731], [6.602, 9.758, 5.844], [7.546, 2.159, 11.195], [1.216, 6.734, 6.292], [0.158, 10.081, 12.492], [2.568, 8.768, 12.502], [5.512, 8.647, 9.693], [2.69, 1.112, 6.448], [0.822, 3.812, 15.42], [0.562, 4.116, 11.655], [8.233, 9.577, 10.913], [5.903, 7.041, 9.759], [3.48, 9.981, 11.814], [8.066, 5.465, 8.882], [4.083, 3.017, 12.915], [8.161, 0.618, 11.589], [8.619, 6.443, 6.329], [5.19, 9.317, 8.216], [2.451, 5.576, 8.639], [8.099, 9.102, 5.995], [5.525, 3.962, 20.817], [4.056, 7.462, 22.205], [2.76, 2.215, 22.58], [4.52, 4.314, 17.487], [5.202, 9.212, 22.63], [6.938, 5.702, 18.848], [9.504, 5.524, 18.458], [8.055, 3.964, 20.627], [2.036, 3.118, 14.693], [6.642, 5.712, 21.108], [1.391, 2.215, 21.105], [1.585, 2.206, 19.056], [1.978, 5.746, 18.858], [7.199, 9.875, 13.75], [1.392, 9.214, 21.103], [0.587, 5.996, 17.227], [10.453, 2.212, 22.631], [2.48, 0.455, 18.427], [0.794, 8.534, 14.516], [2.761, 9.217, 22.577], [2.759, 5.718, 22.579], [4.055, 0.462, 22.208], [8.301, 3.828, 18.552], [3.893, 1.95, 18.1], [2.768, 3.739, 18.451], [9.705, 7.402, 16.8], [1.75, 7.622, 16.985], [1.531, 0.11, 16.787], [5.677, 9.077, 17.209], [2.805, 7.464, 20.62], [1.608, 9.19, 19.083], [5.2, 5.711, 22.63], [4.667, 2.275, 15.275], [8.01, 5.715, 22.584], [9.254, 2.135, 18.299], [5.542, 2.37, 17.063], [0.275, 3.965, 20.818], [9.322, 9.454, 18.141], [0.276, 7.464, 20.817], [10.454, 9.214, 22.63], [9.306, 7.464, 22.21], [1.284, 3.956, 17.059], [6.758, 2.32, 19.004], [5.97, 5.714, 16.991], [6.551, 0.525, 17.113], [0.189, 9.238, 16.342], [4.054, 3.961, 22.208], [8.056, 0.464, 20.626], [6.902, 9.14, 18.977], [8.012, 2.216, 22.585], [8.057, 7.463, 20.626], [8.764, 0.698, 13.839], [9.788, 3.422, 15.226], [6.643, 2.214, 21.11], [4.609, 7.154, 17.502], [6.468, 5.518, 15.028], [7.053, 7.553, 16.913], [2.805, 0.464, 20.621], [5.527, 0.464, 20.818], [9.308, 0.462, 22.209], [0.277, 0.464, 20.814], [1.391, 5.715, 21.104], [2.961, 7.73, 18.522], [5.202, 2.213, 22.635], [6.643, 9.213, 21.107], [8.115, 0.534, 18.496], [5.529, 7.463, 20.817], [9.305, 3.963, 22.212], [8.011, 9.216, 22.583], [8.386, 7.549, 18.391], [2.803, 3.964, 20.624], [10.453, 5.714, 22.633], [5.17, 9.26, 15.312], [9.428, 0.005, 15.496], [0.797, 5.483, 15.246], [7.905, 3.916, 14.875], [4.017, 9.54, 18.241], [3.464, 2.841, 14.356], [4.815, 10.243, 12.861], [1.219, 9.216, 13.218], [3.522, 2.678, 10.192], [6.66, 6.419, 13.79], [1.01, 6.751, 13.87], [7.436, 2.1, 14.182], [5.584, 1.632, 13.612], [3.843, 7.234, 12.27], [7.132, 3.809, 16.849], [9.944, 3.244, 12.11]]}, "structure_after_r2SCAN": {"cell_angstrom": [10.5, 10.5, 28.0], "elements": "O O O O O O O O O Si O O Si Si O Si Si Si O O O O O O O Si O O O O O Si O O O O O O O O O O Si Si Si O Si O O O Si O O O Si Si O O Si Si Si O Si O Si Si O O Si O Si Si O Hf O O O O O O O Hf Hf O O O Hf Hf O Hf O O O Hf Hf O Hf O O O Hf O O O O O O Hf O O O O Hf O O Hf O Hf Hf O O O O Hf O Hf O O O O O Hf O Hf Hf O Hf Hf O Hf O Hf O O O O O Mg O Be O Be O Be Mg O Mg Mg O Be", "tags": "1001000100101011101011011101100011011110001100100000001011101111101100002221211212211121211222111111121212112122211111221221121112222212212221221111111111111111", "positions_angstrom": [[1.122, 1.386, 10.381], [7.977, 2.748, 6.992], [0.426, 9.484, 7.575], [5.662, 7.52, 13.039], [2.584, 2.646, 5.865], [4.185, 0.449, 6.326], [9.515, 9.741, 5.388], [1.666, 5.816, 10.017], [2.039, 4.202, 7.891], [7.746, 1.691, 8.188], [2.288, 5.879, 12.568], [6.371, 1.012, 7.731], [2.57, 1.382, 9.622], [0.568, 9.525, 5.948], [5.88, 2.179, 11.455], [5.436, 5.492, 9.639], [1.118, 5.481, 11.507], [9.56, 9.828, 8.362], [6.783, 9.467, 10.205], [1.297, 8.131, 5.451], [8.542, 6.08, 10.29], [4.298, 8.527, 10.765], [8.597, 4.931, 5.751], [8.404, 8.239, 11.866], [7.651, 2.317, 9.639], [0.933, 0.824, 11.928], [0.085, 3.268, 6.363], [7.951, 5.923, 12.931], [5.043, 4.715, 11.044], [8.351, 9.051, 7.607], [9.152, 0.88, 8.192], [5.559, 10.349, 6.984], [2.473, 0.63, 12.461], [10.428, 6.554, 12.044], [2.138, 6.81, 7.627], [3.392, 0.12, 10.208], [9.459, 9.449, 9.904], [8.339, 3.168, 12.033], [10.337, 1.761, 12.68], [9.245, 4.48, 8.335], [2.243, 1.184, 8.017], [7.773, 6.522, 7.702], [8.796, 6.669, 11.787], [5.76, 9.082, 13.594], [9.147, 3.828, 6.826], [1.614, 5.299, 5.568], [4.513, 3.16, 11.284], [8.038, 7.598, 5.365], [1.598, 0.23, 5.615], [6.657, 4.666, 8.962], [1.607, 3.85, 6.373], [4.051, 5.562, 8.885], [10.165, 6.702, 6.731], [6.602, 9.758, 5.844], [7.499, 2.095, 11.198], [1.216, 6.734, 6.292], [0.203, 9.911, 12.192], [2.555, 8.658, 12.429], [5.506, 8.618, 9.67], [2.69, 1.112, 6.448], [0.515, 3.451, 15.086], [0.444, 4.065, 11.596], [8.218, 9.536, 10.947], [5.945, 7.028, 9.716], [3.444, 9.871, 11.703], [8.066, 5.465, 8.882], [3.953, 2.972, 12.749], [8.108, 0.582, 11.617], [8.619, 6.443, 6.329], [5.19, 9.317, 8.216], [2.451, 5.576, 8.639], [8.099, 9.102, 5.995], [5.345, 3.673, 20.381], [3.876, 7.173, 21.768], [2.58, 1.926, 22.143], [4.31, 4.047, 17.068], [5.022, 8.923, 22.194], [6.718, 5.432, 18.461], [9.279, 5.249, 18.088], [7.875, 3.674, 20.191], [1.764, 2.876, 14.332], [6.462, 5.423, 20.672], [1.211, 1.926, 20.668], [1.421, 1.904, 18.621], [1.77, 5.45, 18.459], [7.182, 9.807, 13.703], [1.213, 8.925, 20.666], [0.351, 5.676, 16.886], [10.274, 1.923, 22.195], [2.384, 0.184, 18.018], [0.561, 8.424, 14.298], [2.581, 8.928, 22.141], [2.579, 5.429, 22.142], [3.876, 0.173, 21.771], [8.087, 3.548, 18.141], [3.772, 1.69, 17.758], [2.595, 3.438, 18.042], [9.574, 7.176, 16.493], [1.632, 7.195, 16.463], [1.475, -0.117, 16.349], [5.499, 8.786, 16.86], [2.626, 7.175, 20.184], [1.385, 8.889, 18.577], [5.02, 5.422, 22.193], [4.318, 1.941, 15.0], [7.83, 5.426, 22.147], [9.092, 1.892, 17.912], [5.398, 2.101, 16.645], [0.095, 3.676, 20.382], [9.174, 9.145, 17.917], [0.096, 7.175, 20.38], [10.274, 8.925, 22.194], [9.126, 7.174, 21.774], [1.035, 3.65, 16.683], [6.591, 2.048, 18.569], [5.756, 5.442, 16.605], [6.359, 0.246, 16.73], [0.038, 9.056, 16.146], [3.874, 3.672, 21.772], [7.876, 0.175, 20.189], [6.734, 8.862, 18.562], [7.832, 1.926, 22.148], [7.877, 7.174, 20.189], [8.654, 0.846, 13.927], [9.511, 2.864, 14.857], [6.463, 1.925, 20.673], [4.422, 6.888, 17.106], [6.182, 5.293, 14.623], [6.884, 7.267, 16.506], [2.625, 0.175, 20.185], [5.348, 0.175, 20.381], [9.128, 0.173, 21.772], [0.097, 0.175, 20.377], [1.211, 5.426, 20.668], [2.756, 7.425, 18.075], [5.022, 1.924, 22.198], [6.464, 8.924, 20.671], [7.988, 0.263, 18.017], [5.35, 7.174, 20.38], [9.126, 3.674, 21.775], [7.831, 8.927, 22.146], [8.191, 7.268, 18.014], [2.623, 3.675, 20.187], [10.273, 5.425, 22.196], [4.969, 9.04, 14.995], [9.197, -0.063, 15.557], [0.266, 5.101, 14.899], [7.69, 3.862, 14.352], [3.847, 9.222, 17.906], [3.198, 2.564, 14.064], [4.84, 10.14, 12.638], [1.127, 9.027, 13.012], [3.537, 2.684, 10.054], [6.581, 6.316, 13.551], [0.985, 6.6, 13.926], [7.078, 1.976, 14.159], [5.351, 1.476, 13.395], [3.793, 7.12, 12.179], [6.942, 3.607, 16.446], [9.908, 3.113, 12.07]]}, "run_times": ["melt and quench of 2 cells with the learned potential PET-MAD, 64 runs (160 atoms): 2,148 to 7,943 s each on 4 vCPUs (AMD EPYC, Intel Xeon).", "r²SCAN relaxation, 126 runs (160 atoms): 101 to 791 s each on 16 vCPUs (AMD EPYC, Intel Xeon).", "HSE06 single point, 4 runs (160 atoms): 426 to 880 s each on 16 vCPUs (AMD EPYC, Intel Xeon)."]}